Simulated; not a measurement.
{"formula": "Ni2Ir", "space_group": "Cmcm", "property": "magnetic ground state among collinear orders", "method": {"name": "r²SCAN", "program": "dft", "known_error": "On metals of V to Ni other than oxides and halides in our tests, it told rightly whether a magnet has a net moment or is an antiferromagnet in 82 of 96, made strong magnets' net moments 14% too large on average, and gave moments to 13 of 22 that have no magnetic order. Its competing phases and elements may have used one too. Put on one zero, their energies agreed within 0.13 meV per atom in nine of ten, but about one magnetic run in fifty ended in another state."}, "notes": ["The moments are spins alone, and a site's is that within a sphere whose radius is about 0.4 of its atom's shortest bond.", "A label such as Ni1 counts that element's sites, in the structure's order.", "The values with spin–orbit coupling rest on a further run, with no atom moved and the spins started along c. All the others leave it out.", "Moments that are too large can reverse the polarisation's sign, as they do in iron.", "In our tests r²SCAN made most magnetic metals' net moments too large, a few by over half. A weak moment can be several times too large, and even a large one may not be real."], "caution": "Some of these results are doubtful; see the notes after them.", "values": {"magnetic_order": "ferromagnetic", "kind_of_order_is_decided_in_this_method": true, "net_moment_μB_per_formula_unit": 1.95, "magnetisation_T": 0.64, "site_moments_μB": {"Ni1": 0.67, "Ni2": 0.8, "Ir": 0.57}, "spin_polarisation_at_fermi_level_percent": -37, "with_spin_orbit": {"sizes_of_spin_moments_μB": {"Ni": {"from": 0.51, "to": 0.71}, "Ir": 0.42}, "net_spin_moment_μB_per_formula_unit": 1.55}, "without_it_on_the_same_k_points": {"sizes_of_spin_moments_μB": {"Ni": {"from": 0.58, "to": 0.76}, "Ir": 0.5}, "net_spin_moment_μB_per_formula_unit": 1.75}, "list_of_orders": [{"order": "parallel spins", "energy_meV_per_magnetic_atom": 0}, {"order": "spins opposed in none of the Ni1–Ni2 pairs at 2.54 Å, none of the Ni2–Ni2 pairs at 2.56 Å, all of the Ni1–Ni1 pairs at 2.60 Å and all of the Ir–Ni1 pairs at 2.60 Å (0.3 to 0.7 μB on Ni and 0.3 μB on Ir)", "energy_meV_per_magnetic_atom": 6.4}, {"order": "spins opposed in all of the Ni1–Ni1 pairs at 2.60 Å (0.4 μB on only half of the Ni and no moment on Ir)", "energy_meV_per_magnetic_atom": 10.9}]}, "structure": {"cell": {"a": 3.611, "b": 10.932, "c": 3.621}, "sites": [["Ni", "4c", 0, 0.0852, 0.25], ["Ni", "4c", 0, 0.7518, 0.25], ["Ir", "4c", 0, 0.4137, 0.25]], "relaxed_in": "r²SCAN", "starting_structure": "a calculated one from the Alexandria database"}, "ground_state": {"method": "r²SCAN", "program": "dft", "energy_above_hull_meV_per_atom": 47}, "notes_on_the_results": {"notes": ["By their coarse meshes of k-points, the list's energies can be several meV off.", "The polarisation is averaged over about 0.1 eV, and is negative since it favours the minority spin.", "This is the lowest state found from 34 collinear starts. The list's distances and energies, per Ni or Ir atom, are from rougher runs with fewer k-points, on the structure relaxed from parallel spins. With the two compared states relaxed and with the full k-points, the best other state lies 4.3 meV per Ni or Ir atom higher. The list leaves out further states, from +11.1 up."]}}